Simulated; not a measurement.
{"formula": "NiTeSe", "space_group": "Cm", "property": "plasma frequency and Fermi velocity", "method": {"name": "r²SCAN+rVV10", "program": "The DFT code and BoltzTraP2 26.3.1", "known_error": "In our tests on 28 metals, its plasma frequencies missed the measured ones by 13% in the median and were mostly too high, most of all in the magnets Fe and FeSn, at 1.7 and 2.6 times the measured."}, "notes": ["BoltzTraP2 interpolated the bands from 1183 irreducible k-points. The sums over the Fermi surface are at 300 K, without spin–orbit coupling. The plasma frequency is Drude's, unscreened. All electrons are taken to have one mean free path λ, which isn't calculated. Correlations that make electrons heavier are left out."], "caution": "The crystal's structure or ground state is in some doubt; see the notes after the results.", "values": {"plasma_frequency_eV": 3.16, "rms_fermi_velocity_1e5_m_per_s": 4.47, "resistivity_times_mean_free_path_1e-16_ohm_m2": 23.1, "lowest_plasma_frequency_eV": 2.39, "highest_plasma_frequency_eV": 3.62, "resistivity_times_mean_free_path_along_best_axis_1e-16_ohm_m2": 17.5, "resistivity_times_mean_free_path_along_worst_axis_1e-16_ohm_m2": 41.4}, "structure": {"cell": {"a": 6.33, "b": 3.679, "c": 10.841, "beta": 92.16}, "sites": [["Ni", "2a", 0, 0, 0], ["Ni", "2a", 0.3068, 0, 0.4584], ["Te", "2a", 0.3268, 0, 0.8737], ["Te", "2a", 0.651, 0, 0.5854], ["Se", "2a", 0.6729, 0, 0.109], ["Se", "2a", 0.9632, 0, 0.35]], "relaxed_in": "r²SCAN+rVV10", "starting_structure": "a calculated one from the Alexandria database"}, "ground_state": {"method": "r²SCAN+rVV10", "program": "dft", "energy_above_hull_meV_per_atom": 32, "magnetic_order": "none"}, "notes_on_the_results": {"notes": ["The plasma frequency is 3.62 eV along a, 3.34 along b and 2.39 along c, with a root mean square of 3.16. On their own k-mesh, these sums have 0.40 states per eV and atom at the Fermi level.", "The resistivity times λ is 17.5 × 10⁻¹⁶ Ω m² along a, 20.6 along b and 41.4 normal to the ab plane, with a harmonic mean of 23.1.", "The remaining notes are on the crystal's structure and ground state.", "The crystal's relaxation moved far from the starting structure.", "Another structure of this formula, one from the Materials Project in space group P3m1, lies 25 meV per atom below the crystal."]}, "run_times": {"this_property": ["r²SCAN+rVV10 single point with band energies, 5 runs (6 atoms, 363 k-points): from 13 s (bands at 176 k-points) to 24 s (bands at 1,183 k-points) on 16 vCPUs (AMD EPYC), summing to 87 s.", "BoltzTraP2, band interpolation and Boltzmann transport, 3 runs (6 atoms): from 4 s (7 bands, 176 irreducible k-points) to 10 s (8 bands, 1,183 irreducible k-points) on 4 vCPUs (AMD EPYC), summing to 20 s.", "Together these used 25 vCPU-minutes."]}}